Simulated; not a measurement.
{"formula": "Cu2MnGaS4", "space_group": "I-42m", "property": "magnetocrystalline anisotropy and orbital moments", "method": {"name": "r²SCAN with spin–orbit coupling, in the projected form, by second variation, summed by tetrahedra", "program": "dft", "known_error": "On 20 ferromagnetic metals in our tests, given their measured structures and orders, it had the measured easy direction for 16 and the anisotropy constant within a factor of two for 10, but another order can reverse its sign. r²SCAN has no unique form for spins that can tilt. On 60 random magnets with small cells, in the DFT code but with smearing, older PAW data and coarser k-meshes, the spin–orbit part in its multicollinear form, which we trust less, differed from the projected form's by a median of 21%, and had the other sign for 6. In the projected form, second variation came within 10% of self-consistent runs for 56 of the 58 of those that had both."}, "notes": ["The anisotropy is for 0 K, and includes the dipolar energy. We haven't tested the orbital moments against measurements.", "The remaining notes are on the crystal's structure and ground state.", "Without a U, r²SCAN can turn an insulating sulfide or selenide with moments into a metal, as r²SCAN did GaV₄S₈ in our tests, though most such metals had no gap in HSE06 either.", "r²SCAN can give a metal moments that are too large, or that the real one lacks, and can choose the wrong order."], "caution": "The crystal's structure or ground state is in some doubt; see the notes after the results.", "structure": {"cell": {"a": 5.346, "c": 10.558}, "sites": [["Cu", "4d", 0, 0.5, 0.25], ["Mn", "2a", 0, 0, 0], ["Ga", "2b", 0, 0, 0.5], ["S", "8i", 0.2438, 0.2438, 0.3714]], "relaxed_in": "r²SCAN", "starting_structure": "a calculated one from the Alexandria database"}, "values": {"anisotropy_constant_MJ_per_m3": -0.22, "anisotropy_energy_meV_per_magnetic_atom": -0.21, "easy_plane_at_right_angles_to": "c", "direction_is_clear_of_the_k_point_error": true, "field_that_turns_it_out_of_the_plane_T": 1.8, "spin_magnetisation_T": 0.31, "orbital_moments_μB": {"spins along c": {"Cu": 0.02, "S": -0.002}, "spins along a": {"Cu": 0.028, "S": -0.003}}}, "ground_state": {"method": "r²SCAN", "program": "dft", "energy_above_hull_meV_per_atom": 8, "magnetic_order": "ferromagnetic"}, "notes_on_the_results": {"notes": ["Spin–orbit coupling is added to the collinear state by second variation. In r²SCAN the spin moments within atomic spheres are Cu −0.16, Mn 3.99, S −0.04 μB.", "The spins lie in the plane at right angles to c. Along c they cost 0.212 meV per magnetic atom more, so K = −0.225 MJ/m³, to within about 0.066 from the k-points and how they are summed.", "In meV per magnetic atom, the energy along a less that along c is made of −0.080 from spin–orbit coupling in second variation with smearing, −0.125 from removing the smearing and −0.006 from the dipolar fields between the atoms (without a sample's shape). Half the change in each element's spin–orbit energy is Cu −0.179, Mn +0.057, Ga +0.009, S +0.039. That splits what two elements cause together equally between them, and would add up to the first part if second order were exact. The shares leave out what removing the smearing adds, so they are at best a rough guide to which element causes the anisotropy.", "Orbital moments are means over a site's atoms, projected on orthogonalised (Löwdin) atomic orbitals, in second variation, and positive where parallel to the atom's spin.", "As a magnet it has no easy axis, and so no magnetic hardness.", "The dipolar part is summed over the spin density of the run without spin–orbit coupling. It leaves out each atom's field on itself, taking an atom to be all the points that lie nearest to it. With touching spheres as the atoms, it would be −0.004 meV per magnetic atom, in place of −0.006.", "In its projected form, r²SCAN sees the spin density only along the direction that is being tested, so a tilt of the spins away from that direction has no exchange field.", "The finest k-mesh has 6,615 points. The directions' energies are summed on it by tetrahedra, which have no smearing but converge more slowly with the k-mesh. The density, the spin and orbital moments and the elements' shares have a Gaussian smearing of 0.1 eV. The PAW data and the cutoff, of 528 eV, are the defaults of the DFT code.", "The remaining notes are on the crystal's structure and ground state.", "The Mn ions lie on a symmetry axis and, by a rough count from the net moment, may have their d level partly filled. Uniform strains that split it led to no clearly lower state, but no run started from a Jahn–Teller distortion that alternates from ion to ion. So r²SCAN could have missed a gap that needs such a distortion, or an order of the orbitals or charges."]}, "run_times": {"this_property": ["r²SCAN single point (8 atoms, 245 k-points, spin-polarised): 44 s on 4 vCPUs (Intel Xeon).", "NumPy and SciPy, dipolar sum over the spin density: 8 s on 4 vCPUs (Intel Xeon).", "r²SCAN single point with force-theorem magnetic anisotropy, continued from the converged state, 2 runs (8 atoms, 245 k-points, spin-polarised): 4.9 min (1,960-point k-mesh for the non-self-consistent bands) and 10 min (6,615-point k-mesh for the non-self-consistent bands) on 4 vCPUs (Intel Xeon).", "Together these used 63 vCPU-minutes."]}}